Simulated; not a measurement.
{"formula": "Ni2RuZn", "space_group": "P4/mmm", "property": "Mössbauer parameters", "of": {"nucleus": "99Ru"}, "method": {"name": "r²SCAN", "program": "dft", "known_error": "In our tests its isomer shifts missed 11 measured ones by 0.06 mm/s on average, of a range of 1.9."}, "notes": ["The parameters are for atoms at rest. Velocities are for the γ ray of 89.4 keV. The coupling is eQVzz, for the excited level's tabulated quadrupole moment Q of +231 mb (Stone, IAEA, INDC(NDS)-0833, 2021).", "The hyperfine field rests on the calculated magnetic order, leaves out its orbital and dipolar parts, which can be as large, and isn't given as a value. In our tests on two oxides, with parallel spins, it was 0.9 and 2.9 times the measured one.", "The isomer shift is against Ru metal, from the density at the nucleus by a straight line that is fitted to the measured shifts of 11 sites. Four of those are complex ions, which we calculated in salts of our own choice. We haven't compared this nucleus's calculated couplings with measured ones.", "The gradients are those of the magnetic state, whose order, uneven filling of the orbitals or slight distortion can give a site a gradient or an asymmetry that the structure's symmetry forbids."], "caution": "Some of these results are doubtful; see the notes after them.", "structure": {"cell": {"a": 2.586, "c": 7.098}, "sites": [["Ni", "2g", 0, 0, 0.2523], ["Ru", "1c", 0.5, 0.5, 0], ["Zn", "1d", 0.5, 0.5, 0.5]], "relaxed_in": "r²SCAN", "starting_structure": "a calculated one from the Alexandria database"}, "values": {"sites": {"Ru": {"isomer_shift_mm_per_s": 0.0, "quadrupole_coupling_mm_per_s": -0.05, "Vzz_1e21_V_per_m2": -0.68, "asymmetry": 0, "Vzz_axis": "along c", "contact_hyperfine_field_T": null}}}, "ground_state": {"method": "r²SCAN", "program": "dft", "energy_above_hull_meV_per_atom": 92, "magnetic_order": "antiferromagnetic", "kind_of_order_is_decided_in_this_method": false}, "notes_on_the_results": {"notes": ["At Ru, a coarser mesh of k-points changes the quadrupole coupling by 0.01 mm/s.", "At Ru the calculation gives a contact hyperfine field of size 17.5 T.", "By Löwdin's projections, Ru's d orbitals hold 7.35 electrons, and dxy + dx²−y² − (dxz + dyz)/2 − dz² is −0.05, with z along the axis of Vzz. These counts move charge from anions to cations, so they compare only between sites with like neighbours, and to about 0.03 electron. A positive imbalance makes Vzz more positive, but uneven p orbitals, which aren't counted, often outweigh it.", "The remaining notes are on the crystal's structure and ground state.", "The magnetic order is undecided, since the lowest states are too close to rank with confidence. DFT often gives a metal weak moments that the real one lacks, so this one's may not be real.", "The ground state leaves out spin–orbit coupling, which is strong on Ru, and can change or remove the moments, and with them the order and any gap."]}, "run_times": {"this_property": ["r²SCAN single point with electric field gradients, 2 runs (8 atoms, spin-polarised): 42 s (1,944 k-points) and 49 s (3,872 k-points) on 16 vCPUs (Intel Xeon).", "r²SCAN single point (8 atoms, 2,166 k-points, spin-polarised): 55 s on 16 vCPUs (Intel Xeon).", "Together these used 39 vCPU-minutes."]}}